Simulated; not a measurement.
{"formula": "Ti3CO2", "space_group": "Fddd", "property": "surface energy and work function", "of": {"face": "(1 1 1)", "termination": "TiO, with O at 0.40 Å beneath it as cut"}, "method": {"name": "r²SCAN on a slab", "program": "dft", "known_error": "In our r²SCAN tests, work functions were 0.2 eV too low on average and up to 0.7 (37 faces of 16 crystals), and five elements' mean surface energies within 21% of measurement; compounds' are untested."}, "notes": ["The surface stress is rough: in our test on one face of a metal, it went from 0.8 to 1.9 N/m with the mesh and the thickness.", "The cut breaks 32.2 Ti–O (2.15 to 2.24 Å), 4.0 Ti–C (2.06 Å) and 2.0 Ti–Ti (2.78 Å) bonds per nm², for the two new faces together.", "The slab is bare and stoichiometric. A learned potential (PET-OMat) chose its cut and starting positions, from which r²SCAN relaxed it. A reconstruction may have been missed, and no other thickness was tried."], "structure": {"origin_choice": 2, "cell": {"a": 6.103, "b": 8.594, "c": 18.168}, "sites": [["Ti", "16e", 0.3524, 0.125, 0.125], ["Ti", "32h", 0.114, 0.3645, 0.2117], ["C", "16g", 0.125, 0.125, 0.0414], ["O", "16g", 0.125, 0.125, 0.376], ["O", "16g", 0.125, 0.125, 0.5431]], "relaxed_in": "r²SCAN", "starting_structure": "a calculated one from the Alexandria database", "slab": {"atoms": 72, "thickness_A": 14.4, "surface_cell": {"a": 5.27, "b": 9.58, "gamma": 100.6}}}, "values": {"surface_energy_J_per_m2": 1.84, "work_function_eV": 4.07, "tensile_surface_stress_averaged_over_directions_N_per_m": 0.2, "outer_atoms_move_out_from_slab_middle_A": {"O": -0.24, "Ti": -0.34}}, "ground_state": {"method": "r²SCAN", "program": "dft", "energy_above_hull_meV_per_atom": 51, "magnetic_order": "none"}, "run_times": {"this_property": ["The learned potential PET-OMat, first guess at the structure, which DFT may not use (24 atoms): 10 s on 4 vCPUs (AMD EPYC).", "The learned potential PET-OMat, screening and relaxations of candidate slabs, 4 runs: from 54 s (at most 112 atoms, 1 face) to 2.4 min (at most 112 atoms, 10 faces) on 16 vCPUs (AMD EPYC), summing to 6.7 min.", "r²SCAN relaxation in a fixed cell (72 atoms, 24 k-points, cell with vacuum, 7 steps): 75 s on 16 vCPUs (AMD EPYC).", "r²SCAN single point (72 atoms, 54 k-points, cell with vacuum): 75 s on 16 vCPUs (AMD EPYC).", "r²SCAN single point (24 atoms, 864 k-points): 4 s on one H100 GPU.", "r²SCAN relaxation in a fixed cell, 3 runs (cell with vacuum): from 88 s (48 atoms, 49 k-points, 6 steps) to 3.3 min (72 atoms, 28 k-points, 7 steps) on 16 vCPUs (Intel Xeon), summing to 6.5 min.", "r²SCAN single point, 5 runs: from 56 s (24 atoms, 968 k-points) to 4.3 min (72 atoms, 66 k-points, cell with vacuum) on 16 vCPUs (Intel Xeon), summing to 12 min.", "Together these used 7.3 vCPU-hours and 4 s of an H100.", "These runs were for 4 cuts of its faces together."]}}